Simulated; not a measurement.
{"formula": "CaIn5Bi2", "space_group": "Pbam", "property": "relaxed structure and formation energy", "method": {"name": "r²SCAN+rVV10", "program": "dft"}, "notes": ["The values with spin–orbit coupling rest on a further run, with no atom moved. All the others leave it out.", "The hull is built from a list of measured and predicted phases of these elements, in the same method. Most of those were relaxed by a learned potential and then loosely by DFT, which in a few left the potential's cell as it was.", "Without spin–orbit coupling, which lowers free atoms of Tl, Pb, Bi and Po, the cohesive energy is too high.", "The states at the Fermi level are averaged over about 0.1 eV.", "A label such as In1 counts that element's sites, in the structure's order.", "The formation energy is relative to fcc Ca, fcc In and rhombohedral Bi.", "Our list of phases has no other structure of this formula, so none was compared."], "values": {"formation_energy_eV_per_atom": -0.198, "energy_above_hull_meV_per_atom": 64, "cohesive_energy_eV_per_atom": 2.77, "band_gap_eV": 0.0, "states_at_fermi_level_per_eV_per_atom": 0.33, "unenhanced_sommerfeld_coefficient_mJ_per_K2_per_mol_of_atoms": 0.79, "density_g_per_cm3": 7.74, "volume_Å3_per_atom": 27.7, "magnetic_order": "none", "formation_energy_with_spin_orbit_eV_per_atom": -0.196, "band_gap_with_spin_orbit_eV": 0.0, "states_at_fermi_level_with_spin_orbit_per_eV_per_atom": 0.33, "dimensions_of_bonding": 3, "is_polar": false, "nearest_neighbours_Å": {"In–Bi": 3.24, "In–In": 3.24, "Ca–Bi": 3.4}, "neighbours": {"Ca": "4 Bi at 3.40 Å and 8 In (2 at 3.42, 4 at 3.48 and 2 at 3.52 Å) [cuboctahedron]", "In1": "6 In (4 at 3.24 and 2 at 3.71 Å), 4 Bi at 3.39 Å and 2 Ca at 3.52 Å [cuboctahedron]", "In2": "4 Bi (2 at 3.24 and 2 at 3.36 Å), 7 In at 3.24 to 3.71 Å and 1 Ca at 3.42 Å", "In3": "6 In (4 at 3.24 and 2 at 3.41 Å), 4 Bi at 3.28 to 3.76 Å and 2 Ca at 3.48 Å [cuboctahedron]", "Bi": "10 In at 3.24 to 3.76 Å and 2 Ca at 3.40 Å [cuboctahedron]"}, "lowest_mixture_of_other_formulas": [{"formula": "In", "share_of_atoms": 0.475}, {"formula": "Ca5In2Bi6", "space_group": "Pbam", "share_of_atoms": 0.325, "formation_energy_eV_per_atom": -0.781, "structure_is_by_analogy": true}, {"formula": "InBi", "space_group": "F-43m", "share_of_atoms": 0.2, "formation_energy_eV_per_atom": -0.04, "structure_is_from": "the Materials Project"}], "energy_above_that_mixture_meV_per_atom": 64}, "structure": {"cell": {"a": 7.046, "b": 14.227, "c": 4.421}, "sites": [["Ca", "2a", 0, 0, 0], ["In", "2c", 0, 0.5, 0], ["In", "4g", -0.0343, 0.2396, 0], ["In", "4h", 0.2173, 0.3732, 0.5], ["Bi", "4h", 0.2488, 0.6317, 0.5]], "relaxed_in": "r²SCAN+rVV10", "before_relaxation": {"source": "a calculated one from the Alexandria database", "space_group": "Pbam", "cell": {"a": 7.007, "b": 13.898, "c": 4.754}, "sites": [["Ca", "2a", 0, 0, 0], ["In", "2c", 0, 0.5, 0], ["In", "4g", 0.0069, 0.2522, 0], ["In", "4h", 0.2414, 0.3692, 0.5], ["Bi", "4h", 0.2463, 0.6241, 0.5]]}}, "notes_on_the_results": {"notes": ["DFT reaches this structure both by itself and after a learned potential has taken the relaxation's first steps. No distortion of lower symmetry was looked for, except any that an order of spins or orbitals brings, so the crystal may be unstable against one.", "The InBi in the mixture lies 13 meV per atom below a measured form, which is in space group P4/nmm (COD 9008957).", "No lower state came from starting with parallel or opposed spins."], "on_the_method": {"known_error": "On compounds with a large volume per atom in our tests, it missed measured formation enthalpies by 0.06 eV per atom and volumes by 1.7% on average. Its competing phases and elements may have used any of our builds. Put on one zero, their energies agreed within 0.13 meV per atom in nine of ten, but about one magnetic run in fifty ended in another state."}}, "run_times": {"relaxation_and_ground_state": ["The learned potential PET-MAD, first guess at the structure, which DFT may not use (16 atoms): 13 s on 4 vCPUs (Intel Xeon).", "r²SCAN+rVV10 single point, 4 runs (16 atoms): from 12 s (80 k-points, light settings) to 26 s (24 k-points, spin-polarised) on 4 vCPUs, summing to 76 s.", "r²SCAN+rVV10 single point, 17 runs: from 7 s (16 atoms, 72 k-points, spin-polarised, light settings) to 30 s (32 atoms, 48 k-points, spin-polarised, light settings) on 16 vCPUs, summing to 4.0 min.", "r²SCAN+rVV10 relaxation, 5 runs (16 atoms): from 15 s (96 k-points, 6 steps) to 47 s (216 k-points, 8 steps) on 16 vCPUs (AMD EPYC), summing to 2.1 min.", "r²SCAN+rVV10 single point with band energies (16 atoms, 96 k-points, bands at 126 k-points): 28 s on 16 vCPUs (Intel Xeon).", "r²SCAN+rVV10 single point with density of states (16 atoms, 40 k-points, 320-point k-mesh for the density of states): 14 s on 16 vCPUs (AMD EPYC).", "r²SCAN+rVV10+SOC single point with density of states (16 atoms, 40 k-points, 320-point k-mesh for the density of states): 52 s on 16 vCPUs (AMD EPYC).", "Together these used 2.2 vCPU-hours."]}}